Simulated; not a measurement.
{"formula": "Sr2AgGaF8", "space_group": "C2/m", "property": "band gap under pressure", "method": {"name": "r²SCAN, from cells of slightly less and more volume with the shape and atoms relaxed, at 0 K", "program": "dft", "known_error": "In our tests of r²SCAN on nine mostly stiff crystals without moments, the gap's dE/d ln V was on average 1.0 eV from the measured one and its dE/dP 7 meV per GPa, though a soft crystal's error per GPa can be many times that."}, "notes": ["The remaining notes are on the crystal's structure and ground state.", "r²SCAN puts Cu's and Ag's filled d levels too high, so such a compound's gap is typically 1 to 2 eV too narrow, and can close."], "caution": "Some of these results are doubtful; see the notes after them.", "values": {"gap_slope_with_pressure_meV_per_GPa": 15.7, "gap_slope_with_log_volume_eV": -0.79, "least_direct_gap_slope_with_log_volume_eV": -0.91, "hydrostatic_bulk_modulus_GPa": 50.4}, "structure": {"cell": {"a": 6.766, "b": 7.096, "c": 7.748, "beta": 94.69}, "sites": [["Ag", "2a", 0, 0, 0], ["Sr", "4i", 0.4431, 0, 0.7393], ["Ga", "2c", 0, 0, 0.5], ["F", "4i", 0.2694, 0, 0.4502], ["F", "4i", 0.3109, 0, 0.0188], ["F", "8j", 0.067, 0.1801, 0.6774]], "relaxed_in": "r²SCAN", "starting_structure": "a calculated one from the Alexandria database"}, "ground_state": {"method": "r²SCAN", "program": "dft", "energy_above_hull_meV_per_atom": 59, "band_gap_eV": 3.36, "magnetic_order": "none"}, "notes_on_the_results": {"notes": ["With 2% less and more volume (steps of 0.02 in ln V), and the shape and atoms relaxed, the pressure changes by +1.07 and −0.95 GPa, which is a bulk modulus of 50.4 GPa. Each 1% of volume changes a by 0.22%, b by 0.45% and c by 0.32%, and the angles too.", "The r²SCAN gap changes by +16 meV when squeezed and by −15 meV when stretched, so dE/d ln V is −0.79 eV and dE/dP is 15.7 meV per GPa.", "The least direct gap changes by +19 meV when squeezed and by −18 meV when stretched, so its dE/d ln V is −0.91 eV and its dE/dP is 18.0 meV per GPa.", "In this method a strain lowers the structure's energy, so it is mechanically unstable, and these results are for it with its symmetry kept.", "A slope of under 1 eV in the volume is within the method's error, so even its sign is unsure."]}, "run_times": {"this_property": ["r²SCAN relaxation in a fixed cell, 9 runs (12 atoms, 216 k-points): from 8 s (3 steps) to 27 s (4 steps) on 16 vCPUs, summing to 2.0 min.", "r²SCAN single point with band energies, 3 runs (12 atoms, 75 k-points, bands at 55 k-points): 23 s each on 4 vCPUs (Intel Xeon), summing to 69 s.", "Together these used 36 vCPU-minutes."]}}